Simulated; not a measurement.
{"formula": "SnNbSe2", "space_group": "P6_3/mmc", "property": "relaxed structure and formation energy", "method": {"name": "r²SCAN", "program": "dft", "known_error": "On compounds other than oxides and halides in our tests, it missed measured formation enthalpies by 0.06 eV per atom and volumes by 1.6% on average. Its competing phases and elements may have used any of our builds. Put on one zero, their energies agreed within 0.13 meV per atom in nine of ten, but about one magnetic run in fifty ended in another state."}, "notes": ["A learned potential took the relaxation's first steps, and DFT finished it. No distortion of lower symmetry was looked for, except any that an order of spins or orbitals brings, so the crystal may be unstable against one.", "The values with spin–orbit coupling rest on a further run, with no atom moved. All the others leave it out.", "The hull is built from a list of measured and predicted phases of these elements, in the same method. Most of those were relaxed by a learned potential and then loosely by DFT, which in a few left the potential's cell as it was.", "In our tests the cohesive energies of 22 transition metals missed by 0.4 eV per atom on average, and a compound carries its elements' errors in proportion.", "The states at the Fermi level are averaged over about 0.1 eV.", "The formation energy is relative to grey Sn, bcc Nb and trigonal Se.", "Our list of phases has no other structure of this formula, so none was compared."], "structure": {"cell": {"a": 3.455, "c": 18.344}, "sites": [["Sn", "2a", 0, 0, 0], ["Nb", "2c", "1/3", "2/3", 0.25], ["Se", "4e", 0, 0, 0.1597]], "relaxed_in": "r²SCAN", "before_relaxation": {"source": "a calculated one from the Alexandria database", "space_group": "P6_3/mmc", "cell": {"a": 3.466, "c": 18.633}, "sites": [["Sn", "2a", 0, 0, 0], ["Nb", "2c", "1/3", "2/3", 0.25], ["Se", "4e", 0, 0, 0.1601]]}}, "values": {"formation_energy_eV_per_atom": -0.756, "energy_above_hull_meV_per_atom": 23, "cohesive_energy_eV_per_atom": 4.44, "band_gap_eV": 0.0, "states_at_fermi_level_per_eV_per_atom": 0.3, "unenhanced_sommerfeld_coefficient_mJ_per_K2_per_mol_of_atoms": 0.7, "density_g_per_cm3": 6.47, "volume_Å3_per_atom": 23.7, "magnetic_order": "none", "formation_energy_with_spin_orbit_eV_per_atom": -0.753, "band_gap_with_spin_orbit_eV": 0.0, "states_at_fermi_level_with_spin_orbit_per_eV_per_atom": 0.3, "dimensions_of_bonding": 3, "is_polar": false, "nearest_neighbours_Å": {"Nb–Se": 2.59, "Sn–Se": 2.93}, "neighbours": {"Sn": "2 Se at 2.93 Å (180° apart) and 6 Sn at 3.45 Å", "Nb": "6 Se at 2.59 Å and 6 Nb at 3.45 Å [NbSe₆ trigonal prism]", "Se": "3 Nb at 2.59 Å and 1 Sn at 2.93 Å"}, "lowest_mixture_of_other_formulas": [{"formula": "SnNb3Se6", "space_group": "P6_3/mcm", "share_of_atoms": 0.833, "formation_energy_eV_per_atom": -0.935, "structure_is_by_analogy": true}, {"formula": "Sn", "share_of_atoms": 0.167}], "energy_above_that_mixture_meV_per_atom": 23}, "notes_on_the_results": {"notes": ["Through its 6 Se, Nb shares edges with 6 Nb. That count leaves out Sn.", "The relaxed crystal is itself among the listed phases, one built by analogy with a form of SnNbS₂.", "No lower state came from starting with parallel spins."]}, "run_times": {"relaxation_and_ground_state": ["The learned potential PET-MAD, first guess at the structure, which DFT may not use (8 atoms): 12 s on 4 vCPUs (AMD EPYC).", "r²SCAN single point, 5 runs (8 atoms): from 7 s (200 k-points, light settings) to 16 s (200 k-points, spin-polarised, light settings) on 4 vCPUs (AMD EPYC), summing to 65 s.", "r²SCAN relaxation (8 atoms, 242 k-points, 5 steps): 16 s on 4 vCPUs (AMD EPYC).", "r²SCAN relaxation (8 atoms, 588 k-points, 4 steps): 11 s on 16 vCPUs (AMD EPYC).", "r²SCAN single point with band energies (8 atoms, 363 k-points, bands at 135 k-points): 9 s on 16 vCPUs (AMD EPYC).", "r²SCAN single point with density of states (8 atoms, 162 k-points, 1,296-point k-mesh for the density of states): 19 s on 4 vCPUs (AMD EPYC).", "r²SCAN+SOC single point with density of states (8 atoms, 162 k-points, 1,296-point k-mesh for the density of states): 19 s on 16 vCPUs (AMD EPYC).", "Together these used 18 vCPU-minutes."]}}